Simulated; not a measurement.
{"formula": "Ba2Cu2RhF12", "space_group": "P-1", "property": "magnetic ordering temperature, exchange couplings and magnons", "method": {"name": "r²SCAN+U (U = 3 eV on Cu) fit to collinear orders' energies, with a classical Monte Carlo", "program": "The DFT code and UppASD 6.0.2", "known_error": "Our tests had too few crystals with such spins to give its error."}, "notes": ["These values belong to the calculated collinear order, which may well not be the real one, and another order would have others.", "The couplings are from the energies of collinear orders, with the relaxed crystal held. 27 runs were made, in cells of up to 34 atoms. The k-meshes have 40 to 80 points.", "The Curie–Weiss temperature is much rougher than an ordering temperature, and can have the wrong sign where couplings compete.", "With the same couplings, quantum spins S would have mean-field and Curie–Weiss temperatures (S + 1)/S times as large as these classical ones.", "With a U the couplings and magnons may still be too strong. Classical spins order too low, which can hide that in the temperature.", "The remaining notes are on the crystal's structure and ground state.", "r²SCAN+U can choose the wrong magnetic order, or give one to a crystal that really has none.", "Where Cu is beyond divalent, the gap and the moments can be false: r²SCAN with a U gave both to LaCuO₃, whose films are paramagnetic metals (Wang et al., arXiv:2504.07369, 2025)."], "caution": "The crystal's structure or ground state is in some doubt; see the notes after the results.", "values": {"neel_temperature_K": null}, "structure": {"cell": {"a": 5.36, "b": 7.012, "c": 7.312, "alpha": 65.37, "beta": 70.04, "gamma": 72.52}, "sites": [["Ba", "2i", 0.2185, 0.2927, 0.2838], ["Cu", "2i", 0.4496, 0.714, 0.3343], ["Rh", "1a", 0, 0, 0], ["F", "2i", 0.0315, 0.7224, 1.0005], ["F", "2i", 0.0947, 0.8905, 0.2666], ["F", "2i", 0.232, 0.4551, 0.5607], ["F", "2i", 0.3347, 0.8441, 0.535], ["F", "2i", 0.3707, 1.0009, 0.8585], ["F", "2i", 0.474, 0.4071, 0.8662]], "relaxed_in": "r²SCAN+U (U = 3 eV on Cu)", "starting_structure": "a guess, made by putting other elements into another crystal's structure, and relaxing or resizing it with learned potentials"}, "ground_state": {"method": "r²SCAN+U", "program": "dft", "energy_above_hull_meV_per_atom": 6, "magnetic_order": "antiferromagnetic", "kind_of_order_is_decided_in_this_method": false}, "notes_on_the_results": {"notes": ["Without a U, this fit gave KCuF₃ five times its measured temperature, so with spins on Cu none of the figures below is given as a value.", "They are fitted to E = −Σ J e·e over pairs of unit vectors, so a positive J favours parallel spins. There are 16 couplings, out to 7.0 Å, which take in those of longer bonds. Of the couplings, 10 are too small to tell from none, and taken as none. The fit has no separate term for one bond within that reach. The fit misses the energies by 0.08 meV per spin, where those energies span 13 meV per spin. With only 7 of the couplings it misses by 0.22, so the others may be standing in for something else, and the results are rough. The spins are Cu 1.0 and Rh 1.0 μB, by the orders' net moments.", "The chief couplings in meV, each with the first atom's number of such neighbours and how their spins lie: Cu–Rh +0.8 (1 at 3.58 Å, parallel), +8.6 (1 at 3.64 Å, parallel), +0.15 (1 at 5.79 Å, parallel); Rh–Rh +0.32 (2 at 5.36 Å, parallel); Cu–Cu −0.39 (1 at 5.81 Å, opposed), −0.30 (1 at 6.53 Å, opposed).", "All of one atom's couplings add up to: Cu +10.3, Rh +19.8 meV. In such a sum each counts as positive where it favours this order. In the model, parallel spins lie 0.46 meV per spin above this order, with the structure held.", "In the model this order is stable against every small turn, so no spiral, canting or other order lies lower.", "In a classical Monte Carlo (UppASD) it orders at 13 K, against 55 K in mean field. The Curie–Weiss temperature is +48 K.", "Magnons, by UppASD's linear spin-wave theory without anisotropy: their band is 58 meV wide, and long waves travel at 1.6 km/s in the fastest direction and 0.68 in the slowest.", "The remaining notes are on the crystal's structure and ground state.", "The magnetic order is undecided, since the lowest states are too close to rank with confidence.", "The crystal has moments on Rh, which has no U, and in our tests on such compounds the gap in r²SCAN+U was typically a third of HSE06's.", "The ground state leaves out spin–orbit coupling, which is strong on Rh, and can change or remove the moments, and with them the order and any gap."]}, "run_times": {"this_property": ["r²SCAN+U single point, 27 runs (spin-polarised): from 19 s (17 atoms, 80 k-points) to 55 s (34 atoms, 48 k-points) on 16 vCPUs (AMD EPYC), summing to 15 min.", "UppASD, classical Heisenberg Monte Carlo temperature scan with the model's ground state and spin waves (6 spins and 18 couplings per cell, supercells of some thousands of spins): 13 s on 16 vCPUs (Intel Xeon).", "Together these used 3.9 vCPU-hours."]}}